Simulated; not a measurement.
{"formula": "Ba3(PO4)2", "space_group": "P2_1/c", "property": "electric field gradients and quadrupole couplings", "method": {"name": "r²SCAN", "program": "dft", "known_error": "In our tests on 74 crystals, 83 quadrupole couplings of various elements lay typically 10% from the measured ones, and within 25% four times in five, though small ones can be far off."}, "notes": ["The gradients are for atoms at rest. Vzz is the tensor's principal value of largest size. A coupling is the size of eQVzz/h, for the isotope's tabulated quadrupole moment Q (Stone, IAEA, INDC(NDS)-0833, 2021). A site's number counts its element's sites in the structure's order.", "The remaining notes are on the crystal's structure and ground state.", "The gap in r²SCAN is typically 20 to 30% too narrow, by our tests."], "caution": "Some of these results are doubtful; see the notes after them.", "structure": {"cell": {"a": 5.75, "b": 10.293, "c": 10.389, "beta": 121.67}, "sites": [["Ba", "2a", 0, 0, 0], ["Ba", "4e", 0.1153, 0.1367, 0.6718], ["P", "4e", 0.3041, 0.6819, 0.2594], ["O", "4e", 0.1597, 0.6213, 0.3358], ["O", "4e", 0.217, 0.6038, 0.1137], ["O", "4e", 0.2198, 0.6739, 0.7214], ["O", "4e", 0.3837, 0.1751, 0.1332]], "relaxed_in": "r²SCAN", "starting_structure": "a guess, made by putting other elements into another crystal's structure, and relaxing or resizing it with learned potentials"}, "values": {"sites": {"Ba1": {"Vzz_1e21_V_per_m2": 9.62, "asymmetry": 0.98, "isotope": "137Ba", "quadrupole_coupling_size_MHz": 54.9, "highest_NQR_line_MHz": 31.5}, "Ba2": {"Vzz_1e21_V_per_m2": 12.3, "asymmetry": 0.32, "isotope": "137Ba", "quadrupole_coupling_size_MHz": 70.5, "highest_NQR_line_MHz": 35.8}, "P": {"Vzz_1e21_V_per_m2": -0.38, "asymmetry": 0.69}, "O1": {"Vzz_1e21_V_per_m2": 7.45, "asymmetry": 0.32, "Vzz_axis": "towards a neighbouring P", "isotope": "17O", "quadrupole_coupling_size_MHz": 4.61, "highest_NQR_line_MHz": 1.36}, "O2": {"Vzz_1e21_V_per_m2": 8.08, "asymmetry": 0.14, "Vzz_axis": "towards a neighbouring P", "isotope": "17O", "quadrupole_coupling_size_MHz": 5.0, "highest_NQR_line_MHz": 1.49}, "O3": {"Vzz_1e21_V_per_m2": 7.63, "asymmetry": 0.23, "Vzz_axis": "towards a neighbouring P", "isotope": "17O", "quadrupole_coupling_size_MHz": 4.73, "highest_NQR_line_MHz": 1.4}, "O4": {"Vzz_1e21_V_per_m2": 7.99, "asymmetry": 0.14, "Vzz_axis": "towards a neighbouring P", "isotope": "17O", "quadrupole_coupling_size_MHz": 4.94, "highest_NQR_line_MHz": 1.48}}}, "ground_state": {"method": "r²SCAN", "program": "dft", "energy_above_hull_meV_per_atom": 120, "magnetic_order": "none"}, "notes_on_the_results": {"notes": ["By Löwdin's projections, O2's p orbital along the axis of Vzz holds 1.56 electrons, and the two across it 1.77 each on average; O3's p orbital along the axis of Vzz holds 1.56 electrons, and the two across it 1.77 each on average; O4's p orbital along the axis of Vzz holds 1.56 electrons, and the two across it 1.77 each on average. These counts move charge from anions to cations, so they compare only between sites with like neighbours, and to about 0.03 electron. In our tests such counts followed large changes of a gradient, but not always those of about 10%.", "Where the asymmetry is near 1, Vzz's sign and axis say little.", "The remaining notes are on the crystal's structure and ground state.", "The crystal lies 120 meV per atom above another structure of this formula, a measured one (COD 1544726) in space group R-3m."]}, "run_times": {"this_property": ["r²SCAN single point with electric field gradients (26 atoms, 84 k-points): 13 s on 16 vCPUs (AMD EPYC).", "r²SCAN single point (26 atoms, 84 k-points): 21 s on 16 vCPUs (AMD EPYC).", "Together these used 9.1 vCPU-minutes."]}}